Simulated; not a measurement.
{"formula": "SmBS3", "space_group": "Pna2_1", "property": "lattice thermal conductivity", "of": {"temperature_K": 300}, "method": {"name": "the phonons' Boltzmann equation with three-phonon, four-phonon and isotope scattering, and wave-like tunnelling between branches, on forces from r²SCAN", "program": "Our DFT code, phono3py 4.13 and FourPhonon 1.3, with our own scripts for the force constants", "known_error": "In our test of r²SCAN near 300 K on 44 crystals that are bonded in three dimensions, it lay typically 13% above single crystals' measured values and 50% above polycrystals', and one in ten was off by a factor of 2."}, "notes": ["The conductivity is a mean over directions, for the perfect lattice as it is at 0 K, whether or not that survives to this temperature.", "The force constants were fitted to the forces in 70 randomly displaced supercells, with Born charges found by perturbation theory in our DFT code with r²SCAN.", "The strongest bonds set the cubic forces' share, which says little of a loosely held atom.", "The carriers' medians are weighted by the heat that each mode carries, and that of the free path needn't be the product of the other two. These medians follow whichever modes still carry the heat, so more scattering can raise them.", "Branches are counted from the lowest at each wavevector.", "The phonons' mesh has 315 wavevectors, and a listed mode's share of the heat is that of all its equivalent wavevectors together. The modes nearest Γ also stand for the longer waves that the mesh misses, so their shares, and those of the lowest frequencies, depend on the mesh. The four-phonon rates are sampled at random, so the lifetime and share of a mode that is scattered mostly that way can be far off.", "Tunnelling between branches is in the conductivity, and is left out of the shares of the heat and of the medians.", "The 4f levels of Sm, which scatter phonons and hold heat in a real crystal, are left out.", "An element's sites are numbered in the order in which the structure lists them.", "Wavevectors q are in the reciprocal axes of the conventional cell.", "Our tests of these vibrations against measurement had no crystal with a partly filled 4f shell in the core.", "The remaining notes are on the crystal's structure and ground state.", "Sm is calculated as trivalent, with its 4f electrons held in the core, so their moment and levels are left out. Its PAW file is pslibrary's, regenerated with an added f projector that was set by agreement with VASP.", "Sm's empty 4f level may really lie below the conduction band, and narrow the gap.", "The gap in r²SCAN is usually too narrow, unless a real 4f level lies inside it."], "structure": {"cell": {"a": 7.389, "b": 6.078, "c": 8.854}, "sites": [["Sm", "4a", 0.1177, 0.0619, 0], ["B", "4a", 0.1435, 0.5998, 0.1697], ["S", "4a", 0.0043, 0.3867, 0.5082], ["S", "4a", 0.1741, 0.8318, 0.2976], ["S", "4a", 0.2061, 0.8655, 0.6988]], "relaxed_in": "r²SCAN", "starting_structure": "a measured one from the Crystallography Open Database"}, "values": {"conductivity_W_per_m_K": 1.6, "conductivity_by_axis_W_per_m_K": {"a": 1.6, "b": 1.4, "c": 1.9}, "isotopically_pure_conductivity_W_per_m_K": 1.6, "conductivity_in_100_nm_grains_W_per_m_K": 1.2, "conductivity_by_axis_within_one_100_nm_grain_W_per_m_K": {"a": 1.1, "b": 1.1, "c": 1.4}, "frequency_below_which_heat_is_carried_in_100_nm_grains_cm-1": {"50%": 43, "90%": 106}, "percent_of_heat_by_the_lowest_three_branches_in_100_nm_grains": 71, "lattice_thermal_diffusivity_mm2_per_s": 0.94, "isochoric_heat_capacity_MJ_per_m3_K": 1.7, "heat_carriers": {"median_free_path_nm": 24, "median_speed_km_per_s": 2.5, "median_lifetime_ps": 9.0, "percent_of_heat_capacity_that_carries_half_the_heat": 0.53}, "frequency_below_which_heat_is_carried_cm-1": {"50%": 38, "90%": 91}, "percent_of_heat_by_frequency_cm-1": {"0 to 20": 12, "20 to 40": 38, "40 to 60": 28, "60 to 80": 9, "80 to 100": 4, "100 to 120": 1, "120 to 140": 2, "140 to 160": 1, "over 160": 4}, "percent_of_heat_by_branch": {"1": 24, "2": 30, "3": 25, "4": 3, "5": 3, "6": 1, "7 to 60": 13}, "modes_that_carry_the_most_heat": [{"branch": 3, "at": "q = (0, 0, 1/5)", "equivalent_wavevectors": 2, "frequency_cm-1": 37, "speed_km_per_s": 4.7, "lifetime_ps": 25, "percent_of_heat": 5.6}, {"branch": 3, "at": "q = (1/7, 0, 0)", "equivalent_wavevectors": 2, "frequency_cm-1": 28, "speed_km_per_s": 4.2, "lifetime_ps": 31, "percent_of_heat": 4.5}, {"branch": 1, "at": "q = (1/7, 0, 0)", "equivalent_wavevectors": 2, "frequency_cm-1": 18, "speed_km_per_s": 2.8, "lifetime_ps": 54, "percent_of_heat": 3.4}, {"branch": 2, "at": "q = (0, 1/9, 0)", "equivalent_wavevectors": 2, "frequency_cm-1": 20, "speed_km_per_s": 3.1, "lifetime_ps": 45, "percent_of_heat": 3.4}, {"branch": 3, "at": "q = (1/7, 0, 1/5)", "equivalent_wavevectors": 4, "frequency_cm-1": 49, "speed_km_per_s": 4.5, "lifetime_ps": 10, "percent_of_heat": 3.3}, {"branch": 2, "at": "q = (1/7, 1/9, 1/5)", "equivalent_wavevectors": 8, "frequency_cm-1": 29, "speed_km_per_s": 2.4, "lifetime_ps": 18, "percent_of_heat": 2.8}, {"branch": 2, "at": "q = (1/7, 0, 0)", "equivalent_wavevectors": 2, "frequency_cm-1": 20, "speed_km_per_s": 3.0, "lifetime_ps": 32, "percent_of_heat": 2.4}, {"branch": 2, "at": "q = (1/7, 1/9, 0)", "equivalent_wavevectors": 4, "frequency_cm-1": 27, "speed_km_per_s": 2.9, "lifetime_ps": 19, "percent_of_heat": 2.3}], "heat_capacity_weighted_anharmonic_linewidth_percent_of_frequency": 2.8, "cubic_forces_at_classical_thermal_displacements_percent_of_harmonic": 16, "four_phonon_percent_of_heat_carrying_phonons_scattering": 16, "tunnelling_percent_of_conductivity": 12}, "ground_state": {"method": "r²SCAN", "program": "our DFT code", "energy_above_hull_meV_per_atom": 0, "magnetic_order_without_4f_moments": "none"}, "notes_on_the_results": {"notes": ["The conductivity would be 29% higher without four-phonon scattering, and unchanged in the relaxation-time approximation.", "Our own correction for the longest sound waves, which phono3py's mesh samples poorly, gives 16% of the conductivity.", "The grains' walls are taken to scatter every phonon. The conductivity in grains includes 0.19 W/(m K) of tunnelling, which was calculated again with the walls' scattering added to the modes' widths. The values by axis within one grain include tunnelling.", "Tunnelling isn't calculated again for the mean values without four-phonon scattering and with one isotope of each element, but is held at 0.19 W/(m K).", "By the fitted force constants, the lowest optical mode at Γ is 72 cm⁻¹, with 94% of its kinetic energy on Sm; and the lowest mode of the waves that double the cell, at q = (1/2, 1/2, 0), is 24 cm⁻¹, with 68% of its kinetic energy on Sm and 30% on S (16% on S1). Under 40 cm⁻¹ the fit can be off by tens of cm⁻¹, and can hide a weak instability. A mode can be low because its atoms are heavy, so these shares needn't show which atom is held most loosely.", "A separate calculation of its harmonic spectrum, by frozen waves, found no imaginary mode at its own wavevectors."]}, "run_times": {"this_property": ["Drawing of randomly displaced supercells: 2 s on 4 vCPUs (Intel Xeon).", "Our DFT code, r²SCAN single point, 74 runs: from 7 s (60 atoms, 6 k-points) to 43 s (100 atoms, 12 k-points) on 16 vCPUs (AMD EPYC), summing to 20 min.", "Our DFT code, r²SCAN DFPT permittivity and Born charges with their ground state (20 atoms, 54 k-points, 96-point k-mesh for the field's response in a reduced basis): 2.5 min on 16 vCPUs (AMD EPYC).", "phono3py and FourPhonon, phonon Boltzmann transport with three-phonon scattering and randomly sampled four-phonon processes, after a fit of force constants to given forces (20 atoms, 315 three-phonon q-points): 8.3 min on 16 vCPUs (AMD EPYC).", "Together these used 8.1 vCPU-hours."]}}